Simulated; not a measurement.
{"formula": "KY(BH4)4", "space_group": "Cmcm", "property": "infrared spectrum", "method": {"name": "r²SCAN, from the harmonic vibrations at Γ and the Born charges", "program": "dft", "known_error": "In our tests of r²SCAN on 200 measured infrared and Raman lines of 41 crystals, half of the frequencies were within 1.6% and nine in ten within 7%, soft ones worst, but no intensity was compared with a measurement."}, "notes": ["By symmetry, the optical modes are 19Ag + 16B1g + 12B2g + 16B3g, seen in Raman spectra alone; 17B1u + 20B2u + 16B3u, seen in infrared spectra alone; and 13Au, seen in neither.", "Only a few kinds of bond are examined in naming a mode's motion, so it may also stretch others.", "The lines are at their harmonic, transverse frequencies, and a negative one is imaginary. Stability away from Γ wasn't calculated. Intensities are areas, averaged over directions and for a mole of the formula as it's written. A relative one has the largest as 100, and is null where symmetry forbids the line. Brackets give the direction of the field that is absorbed. Only the main shares of the kinetic energy are given.", "Harmonic stretches of bonds to H lie several per cent above the real ones.", "The remaining notes are on the crystal's structure and ground state.", "The gap in r²SCAN is typically 20 to 30% too narrow, by our tests."], "caution": "Some of these results are doubtful; see the notes after them.", "values": {"infrared_active_lines": 53, "strongest_line_cm-1": null, "as_calculated_for_the_unstable_structure": {"strongest_line_cm-1": 2555, "its_intensity_km_per_mol": 381, "total_intensity_km_per_mol": 5078, "highest_polar_longitudinal_frequency_cm-1": 2588, "lines": [{"frequency_cm-1": -101, "symmetry": "B2g", "relative_intensity": null, "raman_active": true, "kinetic_energy": "H 100%", "motion": "turns BH₄ groups"}, {"frequency_cm-1": -78, "symmetry": "Au", "relative_intensity": null, "raman_active": false, "kinetic_energy": "H 100%", "motion": "turns BH₄ groups"}, {"frequency_cm-1": 37, "symmetry": "Au", "relative_intensity": null, "raman_active": false, "kinetic_energy": "K 83%"}, {"frequency_cm-1": 38, "symmetry": "B1u (∥ c)", "relative_intensity": 0, "raman_active": false, "kinetic_energy": "K 72%, B 18%"}, {"frequency_cm-1": 39, "symmetry": "B3u (∥ a)", "relative_intensity": 8, "raman_active": false, "kinetic_energy": "K 41%, B 37%, H 18%"}, {"frequency_cm-1": 41, "symmetry": "B1g", "relative_intensity": null, "raman_active": true, "kinetic_energy": "Y 52%, B 34%"}, {"frequency_cm-1": 52, "symmetry": "Ag", "relative_intensity": null, "raman_active": true, "kinetic_energy": "Y 68%, B 23%"}, {"frequency_cm-1": 57, "symmetry": "B3g", "relative_intensity": null, "raman_active": true, "kinetic_energy": "Y 70%, B 21%"}, {"frequency_cm-1": 73, "symmetry": "B1u (∥ c)", "relative_intensity": 2, "raman_active": false, "kinetic_energy": "K 69%, Y 22%"}, {"frequency_cm-1": 79, "symmetry": "B1g", "relative_intensity": null, "raman_active": true, "kinetic_energy": "B 59%, H 25%, Y 17%", "motion": "shifts BH₄ groups"}, {"frequency_cm-1": 81, "symmetry": "B2u (∥ b)", "relative_intensity": 5, "raman_active": false, "kinetic_energy": "K 69%, Y 17%"}, {"frequency_cm-1": 92, "symmetry": "Au", "relative_intensity": null, "raman_active": false, "kinetic_energy": "B 61%, H 26%", "motion": "shifts BH₄ groups"}, {"frequency_cm-1": 93, "symmetry": "B2g", "relative_intensity": null, "raman_active": true, "kinetic_energy": "B 69%, H 31%", "motion": "shifts BH₄ groups"}, {"frequency_cm-1": 110, "symmetry": "B2u (∥ b)", "relative_intensity": 0, "raman_active": false, "kinetic_energy": "K 88%"}, {"frequency_cm-1": 110, "symmetry": "B3u (∥ a)", "relative_intensity": 6, "raman_active": false, "kinetic_energy": "K 37%, B 33%, H 19%"}, {"frequency_cm-1": 132, "symmetry": "B3u (∥ a)", "relative_intensity": 9, "raman_active": false, "kinetic_energy": "B 49%, H 39%", "motion": "shifts BH₄ groups"}, {"frequency_cm-1": 144, "symmetry": "B1u (∥ c)", "relative_intensity": 2, "raman_active": false, "kinetic_energy": "H 76%", "motion": "turns BH₄ groups"}, {"frequency_cm-1": 153, "symmetry": "B1g", "relative_intensity": null, "raman_active": true, "kinetic_energy": "B 57%, H 35%", "motion": "shifts BH₄ groups"}, {"frequency_cm-1": 154, "symmetry": "B3g", "relative_intensity": null, "raman_active": true, "kinetic_energy": "H 50%, B 49%", "motion": "shifts BH₄ groups"}, {"frequency_cm-1": 158, "symmetry": "Au", "relative_intensity": null, "raman_active": false, "kinetic_energy": "H 93%", "motion": "turns BH₄ groups"}, {"frequency_cm-1": 163, "symmetry": "B3u (∥ a)", "relative_intensity": 3, "raman_active": false, "kinetic_energy": "H 81%", "motion": "turns BH₄ groups"}, {"frequency_cm-1": 170, "symmetry": "B3g", "relative_intensity": null, "raman_active": true, "kinetic_energy": "H 74%, B 25%", "motion": "turns BH₄ groups"}, {"frequency_cm-1": 178, "symmetry": "B2g", "relative_intensity": null, "raman_active": true, "kinetic_energy": "H 71%, B 29%", "motion": "turns BH₄ groups"}, {"frequency_cm-1": 179, "symmetry": "B1g", "relative_intensity": null, "raman_active": true, "kinetic_energy": "H 92%", "motion": "turns BH₄ groups"}, {"frequency_cm-1": 181, "symmetry": "B1u (∥ c)", "relative_intensity": 1, "raman_active": false, "kinetic_energy": "B 45%, H 40%", "motion": "shifts BH₄ groups"}, {"frequency_cm-1": 184, "symmetry": "Ag", "relative_intensity": null, "raman_active": true, "kinetic_energy": "B 64%, H 24%", "motion": "shifts BH₄ groups"}, {"frequency_cm-1": 186, "symmetry": "B2u (∥ b)", "relative_intensity": 17, "raman_active": false, "kinetic_energy": "B 57%, H 21%", "motion": "shifts BH₄ groups"}, {"frequency_cm-1": 191, "symmetry": "B2g", "relative_intensity": null, "raman_active": true, "kinetic_energy": "H 53%, B 47%", "motion": "shifts BH₄ groups"}, {"frequency_cm-1": 193, "symmetry": "Ag", "relative_intensity": null, "raman_active": true, "kinetic_energy": "B 74%, H 25%", "motion": "shifts BH₄ groups"}, {"frequency_cm-1": 195, "symmetry": "Au", "relative_intensity": null, "raman_active": false, "kinetic_energy": "B 66%, H 31%", "motion": "shifts BH₄ groups"}, {"frequency_cm-1": 204, "symmetry": "B2u (∥ b)", "relative_intensity": 7, "raman_active": false, "kinetic_energy": "B 67%, H 22%", "motion": "shifts BH₄ groups"}, {"frequency_cm-1": 210, "symmetry": "B1u (∥ c)", "relative_intensity": 23, "raman_active": false, "kinetic_energy": "B 60%, H 19%", "motion": "shifts BH₄ groups"}, {"frequency_cm-1": 215, "symmetry": "B3g", "relative_intensity": null, "raman_active": true, "kinetic_energy": "B 70%, H 24%", "motion": "shifts BH₄ groups"}, {"frequency_cm-1": 385, "symmetry": "B1g", "relative_intensity": null, "raman_active": true, "kinetic_energy": "B 52%, H 29%, Y 20%", "motion": "shifts BH₄ groups"}, {"frequency_cm-1": 390, "symmetry": "B3u (∥ a)", "relative_intensity": 85, "raman_active": false, "kinetic_energy": "B 51%, H 30%, Y 19%", "motion": "shifts BH₄ groups"}, {"frequency_cm-1": 409, "symmetry": "Ag", "relative_intensity": null, "raman_active": true, "kinetic_energy": "B 59%, H 24%, Y 17%", "motion": "shifts BH₄ groups"}, {"frequency_cm-1": 414, "symmetry": "B2u (∥ b)", "relative_intensity": 69, "raman_active": false, "kinetic_energy": "B 61%, H 23%, Y 16%", "motion": "shifts BH₄ groups"}, {"frequency_cm-1": 423, "symmetry": "B1u (∥ c)", "relative_intensity": 72, "raman_active": false, "kinetic_energy": "B 57%, H 24%, Y 19%", "motion": "shifts BH₄ groups"}, {"frequency_cm-1": 426, "symmetry": "B3u (∥ a)", "relative_intensity": 7, "raman_active": false, "kinetic_energy": "H 88%", "motion": "turns BH₄ groups"}, {"frequency_cm-1": 430, "symmetry": "B1g", "relative_intensity": null, "raman_active": true, "kinetic_energy": "H 90%", "motion": "turns BH₄ groups"}, {"frequency_cm-1": 441, "symmetry": "B3g", "relative_intensity": null, "raman_active": true, "kinetic_energy": "B 57%, H 23%, Y 19%", "motion": "shifts BH₄ groups"}, {"frequency_cm-1": 443, "symmetry": "B2u (∥ b)", "relative_intensity": 11, "raman_active": false, "kinetic_energy": "B 64%, H 34%", "motion": "shifts BH₄ groups"}, {"frequency_cm-1": 447, "symmetry": "Ag", "relative_intensity": null, "raman_active": true, "kinetic_energy": "B 69%, H 29%", "motion": "shifts BH₄ groups"}, {"frequency_cm-1": 458, "symmetry": "Au", "relative_intensity": null, "raman_active": false, "kinetic_energy": "H 95%", "motion": "turns BH₄ groups"}, {"frequency_cm-1": 466, "symmetry": "B2g", "relative_intensity": null, "raman_active": true, "kinetic_energy": "H 94%", "motion": "turns BH₄ groups"}, {"frequency_cm-1": 477, "symmetry": "Ag", "relative_intensity": null, "raman_active": true, "kinetic_energy": "H 90%", "motion": "turns BH₄ groups"}, {"frequency_cm-1": 479, "symmetry": "B2u (∥ b)", "relative_intensity": 0, "raman_active": false, "kinetic_energy": "H 86%", "motion": "turns BH₄ groups"}, {"frequency_cm-1": 479, "symmetry": "B3u (∥ a)", "relative_intensity": 0, "raman_active": false, "kinetic_energy": "H 91%", "motion": "turns BH₄ groups"}, {"frequency_cm-1": 481, "symmetry": "B1g", "relative_intensity": null, "raman_active": true, "kinetic_energy": "H 90%", "motion": "turns BH₄ groups"}, {"frequency_cm-1": 520, "symmetry": "B3g", "relative_intensity": null, "raman_active": true, "kinetic_energy": "H 97%", "motion": "turns BH₄ groups"}, {"frequency_cm-1": 520, "symmetry": "B1u (∥ c)", "relative_intensity": 0, "raman_active": false, "kinetic_energy": "H 96%", "motion": "turns BH₄ groups"}, {"frequency_cm-1": 531, "symmetry": "B2g", "relative_intensity": null, "raman_active": true, "kinetic_energy": "H 98%", "motion": "turns BH₄ groups"}, {"frequency_cm-1": 536, "symmetry": "Au", "relative_intensity": null, "raman_active": false, "kinetic_energy": "H 98%", "motion": "turns BH₄ groups"}, {"frequency_cm-1": 555, "symmetry": "B1u (∥ c)", "relative_intensity": 3, "raman_active": false, "kinetic_energy": "H 97%", "motion": "turns BH₄ groups"}, {"frequency_cm-1": 558, "symmetry": "B3g", "relative_intensity": null, "raman_active": true, "kinetic_energy": "H 97%", "motion": "turns BH₄ groups"}, {"frequency_cm-1": 585, "symmetry": "Ag", "relative_intensity": null, "raman_active": true, "kinetic_energy": "H 96%", "motion": "turns BH₄ groups"}, {"frequency_cm-1": 586, "symmetry": "B2u (∥ b)", "relative_intensity": 0, "raman_active": false, "kinetic_energy": "H 95%", "motion": "turns BH₄ groups"}, {"frequency_cm-1": 1091, "symmetry": "Au", "relative_intensity": null, "raman_active": false, "kinetic_energy": "H 85%", "motion": "bends BH₄ groups"}, {"frequency_cm-1": 1091, "symmetry": "B2g", "relative_intensity": null, "raman_active": true, "kinetic_energy": "H 85%", "motion": "bends BH₄ groups"}, {"frequency_cm-1": 1092, "symmetry": "B1g", "relative_intensity": null, "raman_active": true, "kinetic_energy": "H 85%", "motion": "bends BH₄ groups"}, {"frequency_cm-1": 1093, "symmetry": "B3u (∥ a)", "relative_intensity": 0, "raman_active": false, "kinetic_energy": "H 85%", "motion": "bends BH₄ groups"}, {"frequency_cm-1": 1096, "symmetry": "B2u (∥ b)", "relative_intensity": 1, "raman_active": false, "kinetic_energy": "H 86%", "motion": "bends BH₄ groups"}, {"frequency_cm-1": 1099, "symmetry": "Ag", "relative_intensity": null, "raman_active": true, "kinetic_energy": "H 86%", "motion": "bends BH₄ groups"}, {"frequency_cm-1": 1103, "symmetry": "B1g", "relative_intensity": null, "raman_active": true, "kinetic_energy": "H 86%", "motion": "bends BH₄ groups"}, {"frequency_cm-1": 1106, "symmetry": "B3u (∥ a)", "relative_intensity": 9, "raman_active": false, "kinetic_energy": "H 86%", "motion": "bends BH₄ groups"}, {"frequency_cm-1": 1109, "symmetry": "B3g", "relative_intensity": null, "raman_active": true, "kinetic_energy": "H 86%", "motion": "bends BH₄ groups"}, {"frequency_cm-1": 1110, "symmetry": "B1u (∥ c)", "relative_intensity": 0, "raman_active": false, "kinetic_energy": "H 86%", "motion": "bends BH₄ groups"}, {"frequency_cm-1": 1114, "symmetry": "B2g", "relative_intensity": null, "raman_active": true, "kinetic_energy": "H 85%", "motion": "bends BH₄ groups"}, {"frequency_cm-1": 1115, "symmetry": "Au", "relative_intensity": null, "raman_active": false, "kinetic_energy": "H 85%", "motion": "bends BH₄ groups"}, {"frequency_cm-1": 1116, "symmetry": "B2u (∥ b)", "relative_intensity": 12, "raman_active": false, "kinetic_energy": "H 86%", "motion": "bends BH₄ groups"}, {"frequency_cm-1": 1118, "symmetry": "Ag", "relative_intensity": null, "raman_active": true, "kinetic_energy": "H 86%", "motion": "bends BH₄ groups"}, {"frequency_cm-1": 1124, "symmetry": "B1u (∥ c)", "relative_intensity": 9, "raman_active": false, "kinetic_energy": "H 85%", "motion": "bends BH₄ groups"}, {"frequency_cm-1": 1129, "symmetry": "B3g", "relative_intensity": null, "raman_active": true, "kinetic_energy": "H 86%", "motion": "bends BH₄ groups"}, {"frequency_cm-1": 1189, "symmetry": "B1g", "relative_intensity": null, "raman_active": true, "kinetic_energy": "H 83%, B 17%", "motion": "bends BH₄ groups"}, {"frequency_cm-1": 1190, "symmetry": "B3u (∥ a)", "relative_intensity": 79, "raman_active": false, "kinetic_energy": "H 83%, B 17%", "motion": "bends BH₄ groups"}, {"frequency_cm-1": 1195, "symmetry": "Ag", "relative_intensity": null, "raman_active": true, "kinetic_energy": "H 84%, B 16%", "motion": "bends BH₄ groups"}, {"frequency_cm-1": 1196, "symmetry": "B1u (∥ c)", "relative_intensity": 82, "raman_active": false, "kinetic_energy": "H 84%, B 16%", "motion": "bends BH₄ groups"}, {"frequency_cm-1": 1197, "symmetry": "B2u (∥ b)", "relative_intensity": 72, "raman_active": false, "kinetic_energy": "H 84%, B 16%", "motion": "bends BH₄ groups"}, {"frequency_cm-1": 1198, "symmetry": "B3g", "relative_intensity": null, "raman_active": true, "kinetic_energy": "H 85%, B 15%", "motion": "bends BH₄ groups"}, {"frequency_cm-1": 1224, "symmetry": "Ag", "relative_intensity": null, "raman_active": true, "kinetic_energy": "H 87%", "motion": "bends BH₄ groups"}, {"frequency_cm-1": 1224, "symmetry": "B2u (∥ b)", "relative_intensity": 4, "raman_active": false, "kinetic_energy": "H 87%", "motion": "bends BH₄ groups"}, {"frequency_cm-1": 1263, "symmetry": "B1g", "relative_intensity": null, "raman_active": true, "kinetic_energy": "H 100%", "motion": "bends BH₄ groups"}, {"frequency_cm-1": 1264, "symmetry": "B3u (∥ a)", "relative_intensity": 0, "raman_active": false, "kinetic_energy": "H 100%", "motion": "bends BH₄ groups"}, {"frequency_cm-1": 1266, "symmetry": "Au", "relative_intensity": null, "raman_active": false, "kinetic_energy": "H 100%", "motion": "bends BH₄ groups"}, {"frequency_cm-1": 1267, "symmetry": "B2g", "relative_intensity": null, "raman_active": true, "kinetic_energy": "H 100%", "motion": "bends BH₄ groups"}, {"frequency_cm-1": 1270, "symmetry": "B1u (∥ c)", "relative_intensity": 0, "raman_active": false, "kinetic_energy": "H 100%", "motion": "bends BH₄ groups"}, {"frequency_cm-1": 1271, "symmetry": "B3g", "relative_intensity": null, "raman_active": true, "kinetic_energy": "H 100%", "motion": "bends BH₄ groups"}, {"frequency_cm-1": 1281, "symmetry": "B1g", "relative_intensity": null, "raman_active": true, "kinetic_energy": "H 100%", "motion": "bends BH₄ groups"}, {"frequency_cm-1": 1283, "symmetry": "B3u (∥ a)", "relative_intensity": 0, "raman_active": false, "kinetic_energy": "H 100%", "motion": "bends BH₄ groups"}, {"frequency_cm-1": 1284, "symmetry": "B2u (∥ b)", "relative_intensity": 0, "raman_active": false, "kinetic_energy": "H 100%", "motion": "bends BH₄ groups"}, {"frequency_cm-1": 1286, "symmetry": "Ag", "relative_intensity": null, "raman_active": true, "kinetic_energy": "H 100%", "motion": "bends BH₄ groups"}, {"frequency_cm-1": 1287, "symmetry": "Ag", "relative_intensity": null, "raman_active": true, "kinetic_energy": "H 100%", "motion": "bends BH₄ groups"}, {"frequency_cm-1": 1287, "symmetry": "B2u (∥ b)", "relative_intensity": 0, "raman_active": false, "kinetic_energy": "H 100%", "motion": "bends BH₄ groups"}, {"frequency_cm-1": 1289, "symmetry": "Au", "relative_intensity": null, "raman_active": false, "kinetic_energy": "H 100%", "motion": "bends BH₄ groups"}, {"frequency_cm-1": 1289, "symmetry": "B2g", "relative_intensity": null, "raman_active": true, "kinetic_energy": "H 100%", "motion": "bends BH₄ groups"}, {"frequency_cm-1": 1292, "symmetry": "B1u (∥ c)", "relative_intensity": 0, "raman_active": false, "kinetic_energy": "H 100%", "motion": "bends BH₄ groups"}, {"frequency_cm-1": 1292, "symmetry": "B3g", "relative_intensity": null, "raman_active": true, "kinetic_energy": "H 100%", "motion": "bends BH₄ groups"}, {"frequency_cm-1": 2291, "symmetry": "B3g", "relative_intensity": null, "raman_active": true, "kinetic_energy": "H 97%", "motion": "stretches B–H"}, {"frequency_cm-1": 2291, "symmetry": "B1u (∥ c)", "relative_intensity": 80, "raman_active": false, "kinetic_energy": "H 97%", "motion": "stretches B–H"}, {"frequency_cm-1": 2294, "symmetry": "Ag", "relative_intensity": null, "raman_active": true, "kinetic_energy": "H 98%", "motion": "stretches B–H"}, {"frequency_cm-1": 2297, "symmetry": "Au", "relative_intensity": null, "raman_active": false, "kinetic_energy": "H 91%", "motion": "stretches B–H antisymmetrically"}, {"frequency_cm-1": 2299, "symmetry": "B2u (∥ b)", "relative_intensity": 9, "raman_active": false, "kinetic_energy": "H 98%", "motion": "stretches B–H"}, {"frequency_cm-1": 2303, "symmetry": "B2g", "relative_intensity": null, "raman_active": true, "kinetic_energy": "H 91%", "motion": "stretches B–H antisymmetrically"}, {"frequency_cm-1": 2304, "symmetry": "B3u (∥ a)", "relative_intensity": 70, "raman_active": false, "kinetic_energy": "H 92%", "motion": "stretches B–H antisymmetrically"}, {"frequency_cm-1": 2307, "symmetry": "B1g", "relative_intensity": null, "raman_active": true, "kinetic_energy": "H 93%", "motion": "stretches B–H"}, {"frequency_cm-1": 2316, "symmetry": "B3u (∥ a)", "relative_intensity": 2, "raman_active": false, "kinetic_energy": "H 97%", "motion": "stretches B–H"}, {"frequency_cm-1": 2318, "symmetry": "B1g", "relative_intensity": null, "raman_active": true, "kinetic_energy": "H 96%", "motion": "stretches B–H"}, {"frequency_cm-1": 2318, "symmetry": "B2u (∥ b)", "relative_intensity": 54, "raman_active": false, "kinetic_energy": "H 98%", "motion": "stretches B–H"}, {"frequency_cm-1": 2318, "symmetry": "Ag", "relative_intensity": null, "raman_active": true, "kinetic_energy": "H 98%", "motion": "stretches B–H"}, {"frequency_cm-1": 2330, "symmetry": "B3g", "relative_intensity": null, "raman_active": true, "kinetic_energy": "H 92%", "motion": "stretches B–H antisymmetrically"}, {"frequency_cm-1": 2333, "symmetry": "B1u (∥ c)", "relative_intensity": 4, "raman_active": false, "kinetic_energy": "H 92%", "motion": "stretches B–H antisymmetrically"}, {"frequency_cm-1": 2339, "symmetry": "Ag", "relative_intensity": null, "raman_active": true, "kinetic_energy": "H 92%", "motion": "stretches B–H antisymmetrically"}, {"frequency_cm-1": 2342, "symmetry": "B1g", "relative_intensity": null, "raman_active": true, "kinetic_energy": "H 92%", "motion": "stretches B–H antisymmetrically"}, {"frequency_cm-1": 2343, "symmetry": "B3u (∥ a)", "relative_intensity": 79, "raman_active": false, "kinetic_energy": "H 92%", "motion": "stretches B–H antisymmetrically"}, {"frequency_cm-1": 2344, "symmetry": "B2u (∥ b)", "relative_intensity": 29, "raman_active": false, "kinetic_energy": "H 92%", "motion": "stretches B–H antisymmetrically"}, {"frequency_cm-1": 2348, "symmetry": "B2g", "relative_intensity": null, "raman_active": true, "kinetic_energy": "H 91%", "motion": "stretches B–H antisymmetrically"}, {"frequency_cm-1": 2351, "symmetry": "B2u (∥ b)", "relative_intensity": 69, "raman_active": false, "kinetic_energy": "H 92%", "motion": "stretches B–H antisymmetrically"}, {"frequency_cm-1": 2355, "symmetry": "Au", "relative_intensity": null, "raman_active": false, "kinetic_energy": "H 91%", "motion": "stretches B–H antisymmetrically"}, {"frequency_cm-1": 2358, "symmetry": "Ag", "relative_intensity": null, "raman_active": true, "kinetic_energy": "H 92%", "motion": "stretches B–H antisymmetrically"}, {"frequency_cm-1": 2360, "symmetry": "B1u (∥ c)", "relative_intensity": 80, "raman_active": false, "kinetic_energy": "H 91%", "motion": "stretches B–H antisymmetrically"}, {"frequency_cm-1": 2372, "symmetry": "B3g", "relative_intensity": null, "raman_active": true, "kinetic_energy": "H 91%", "motion": "stretches B–H antisymmetrically"}, {"frequency_cm-1": 2555, "symmetry": "B3u (∥ a)", "relative_intensity": 100, "raman_active": false, "kinetic_energy": "H 91%", "motion": "stretches B–H antisymmetrically"}, {"frequency_cm-1": 2555, "symmetry": "B1g", "relative_intensity": null, "raman_active": true, "kinetic_energy": "H 91%", "motion": "stretches B–H antisymmetrically"}, {"frequency_cm-1": 2569, "symmetry": "B2u (∥ b)", "relative_intensity": 43, "raman_active": false, "kinetic_energy": "H 91%", "motion": "stretches B–H antisymmetrically"}, {"frequency_cm-1": 2572, "symmetry": "Ag", "relative_intensity": null, "raman_active": true, "kinetic_energy": "H 91%", "motion": "stretches B–H antisymmetrically"}, {"frequency_cm-1": 2580, "symmetry": "B1u (∥ c)", "relative_intensity": 72, "raman_active": false, "kinetic_energy": "H 91%", "motion": "stretches B–H antisymmetrically"}, {"frequency_cm-1": 2580, "symmetry": "B3g", "relative_intensity": null, "raman_active": true, "kinetic_energy": "H 91%", "motion": "stretches B–H antisymmetrically"}, {"frequency_cm-1": 2581, "symmetry": "Ag", "relative_intensity": null, "raman_active": true, "kinetic_energy": "H 91%", "motion": "stretches B–H antisymmetrically"}, {"frequency_cm-1": 2585, "symmetry": "B2u (∥ b)", "relative_intensity": 39, "raman_active": false, "kinetic_energy": "H 91%", "motion": "stretches B–H antisymmetrically"}]}}, "structure": {"cell": {"a": 8.332, "b": 12.536, "c": 9.647}, "sites": [["K", "4a", 0, 0, 0], ["Y", "4c", 0, 0.3638, 0.25], ["B", "8f", 0, 0.2552, 0.0373], ["B", "8g", 0.2403, 0.4817, 0.25], ["H", "8f", 0, 0.2055, 0.5686], ["H", "8f", 0, 0.3516, 0.013], ["H", "8g", 0.1456, 0.04, 0.25], ["H", "8g", 0.2206, 0.8868, 0.25], ["H", "16h", 0.1192, 0.2367, 0.11], ["H", "16h", 0.1561, 0.4971, 0.1473]], "relaxed_in": "r²SCAN", "starting_structure": "a calculated one from the Materials Project"}, "ground_state": {"method": "r²SCAN", "program": "dft", "energy_above_hull_meV_per_atom": 6, "magnetic_order": "none"}, "notes_on_the_results": {"notes": ["The second strongest line, at 390 cm⁻¹, is 85% as strong as the strongest, so a small error could make them change places. No line or strength counts as a value, since the structure is unstable.", "The Born charges, as means over directions and each element's atoms, are 1.20 for K, 2.68 for Y, 0.08 for B and −0.26 for H.", "An imaginary frequency means that in r²SCAN the crystal would distort along that vibration. Moving the atoms along the vibration at 101i cm⁻¹ would lower the space group to C2/c.", "The polar mode at 39 cm⁻¹ is so soft that a small error in the forces would move it far."]}, "run_times": {"this_property": ["r²SCAN DFPT Γ-point phonons, permittivity and Born charges with their ground state (44 atoms, 3×3×3 k-mesh, further k-points of its own for the field's response): 63 s on 16 vCPUs (AMD EPYC)."]}}